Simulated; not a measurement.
{"formula": "Tl2Mg(SeO3)2", "space_group": "R-3m", "property": "relaxed structure and formation energy", "method": {"name": "r²SCAN", "program": "our DFT code", "known_error": "On oxides and halides in our tests, it missed measured formation enthalpies by 0.07 eV per atom and volumes by 1% on average. Its competing phases and elements may have used any of our builds. Put on one zero, their energies agreed within 0.13 meV per atom in nine of ten, but about one magnetic run in fifty ended in another state."}, "notes": ["A learned potential took the relaxation's first steps, and DFT finished it. No distortion of lower symmetry was looked for, except any that an order of spins or orbitals brings, so the crystal may be unstable against one.", "The values with spin–orbit coupling rest on a further run, with no atom moved. All the others leave it out. In our tests on six compounds, our DFT code and VASP differed by 0.01 eV per atom on average in the coupling's effect on the formation energy.", "The hull is built from a list of measured and predicted phases of these elements, in the same method. Most of those were relaxed by a learned potential and then loosely by DFT, which in a few left the potential's cell as it was.", "Without spin–orbit coupling, which lowers free atoms of Tl, Pb, Bi and Po, the cohesive energy is too high.", "The formation energy is relative to hcp Tl, hcp Mg, trigonal Se and O₂ molecules.", "Our list of phases has no other structure of this formula, so none was compared.", "The gap in r²SCAN is typically 20 to 30% too narrow, by our tests.", "With spin–orbit coupling a gap in r²SCAN is usually too narrow, so it needn't be nearer the real one than the gap without."], "structure": {"cell": {"a": 5.568, "c": 19.464}, "sites": [["Tl", "6c", 0, 0, 0.1959], ["Mg", "3a", 0, 0, 0], ["Se", "6c", 0, 0, 0.3646], ["O", "18h", 0.1602, 0.8398, 0.599]], "relaxed_in": "r²SCAN", "before_relaxation": {"source": "a guess, made by putting other elements into another crystal's structure, and relaxing or resizing it with learned potentials", "space_group": "R-3m", "cell": {"a": 5.557, "c": 19.517}, "sites": [["Tl", "6c", 0, 0, 0.1977], ["Mg", "3a", 0, 0, 0], ["Se", "6c", 0, 0, 0.3645], ["O", "18h", 0.1606, 0.8394, 0.5991]]}}, "values": {"formation_energy_eV_per_atom": -1.32, "energy_above_hull_meV_per_atom": 0, "cohesive_energy_eV_per_atom": 3.86, "band_gap_eV": 3.52, "gap_is_direct": false, "least_direct_gap_eV": 3.61, "density_g_per_cm3": 6.55, "volume_Å3_per_atom": 15.84, "magnetic_order": "none", "formation_energy_with_spin_orbit_eV_per_atom": -1.286, "band_gap_with_spin_orbit_eV": 2.97, "least_direct_gap_with_spin_orbit_eV": 2.97, "dimensions_of_bonding": 3, "is_polar": false, "nearest_neighbours_Å": {"Se–O": 1.7, "Mg–O": 2.13, "Tl–O": 3.0}, "neighbours": {"Tl": "9 O (3 at 3.00 and 6 at 3.10 Å), 1 Se at 3.28 Å and 3 Tl at 3.41 Å [3 more Se at 3.82 Å]", "Mg": "6 O at 2.13 Å [MgO₆ octahedron, angles 86 to 94°]", "Se": "3 O at 1.70 Å and 1 Tl at 3.28 Å", "O": "1 Se at 1.70 Å, 1 Mg at 2.13 Å and 3 Tl (1 at 3.00 and 2 at 3.10 Å)"}, "shortest_distances_of_other_pairs_Å": {"Tl–Mg": 3.81}, "lowest_mixture_of_other_formulas": [{"formula": "Tl2SeO3", "space_group": "P2_1/c", "share_of_atoms": 0.545, "formation_energy_eV_per_atom": -0.916, "structure_is_from": "OQMD"}, {"formula": "MgSeO3", "space_group": "C2/c", "share_of_atoms": 0.455, "formation_energy_eV_per_atom": -1.79, "structure_is_by_analogy": true}], "energy_above_that_mixture_meV_per_atom": -7}, "notes_on_the_results": {"notes": ["Through its 9 O, Tl shares faces with 3 Tl and 1 Mg, edges with 3 Mg and 3 Se, and corners with 6 Tl and 3 Se. Through its 6 O, Mg shares faces with 2 Tl, edges with 6 Tl, and corners with 6 Se. Through its 3 O, Se shares edges with 3 Tl, and corners with 3 Tl and 3 Mg.", "The relaxed crystal is itself among the listed phases, one built by analogy with a form of K₂MgSe₂O₆.", "No moments survive from a start with parallel spins.", "The band gap is indirect, from Γ to a point near k = (0.37, 0, 0.9). The least direct gap lies at a point near k = (0.02, 0.09, 0.04). Here k is in the reciprocal axes of the conventional cell."]}, "run_times": {"relaxation_and_ground_state": ["The learned potential PET-MAD, first guess at the structure, which DFT may not use (11 atoms): 13 s on 4 vCPUs (Intel Xeon).", "Our DFT code, r²SCAN single point, 2 runs (11 atoms): 7 s (36 k-points) and 17 s (4×4×4 k-mesh, spin-polarised) on 4 vCPUs (Intel Xeon).", "Our DFT code, r²SCAN relaxation (11 atoms, 4×4×4 k-mesh, 8 steps): 22 s on 4 vCPUs (Intel Xeon).", "Our DFT code, r²SCAN relaxation (11 atoms, 245 k-points, 2 steps): 6 s on 16 vCPUs (Intel Xeon).", "Our DFT code, r²SCAN single point with band energies, 4 runs (11 atoms, 4×4×4 k-mesh): from 10 s (bands at 15 k-points) to 20 s (bands at 51 k-points) on 4 vCPUs (Intel Xeon), summing to 61 s.", "Our DFT code, r²SCAN+SOC single point with band energies (11 atoms, 36 k-points, bands at 12 k-points): 22 s on 4 vCPUs (Intel Xeon).", "Our DFT code, r²SCAN+SOC single point with band energies (11 atoms, 36 k-points, with a search for the band edges over many further k-points): 9 s on 16 vCPUs (Intel Xeon).", "Together these used 13 vCPU-minutes."]}}